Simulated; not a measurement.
{"formula": "MnGa4", "space_group": "Im-3m", "property": "relaxed structure and ground state", "method": {"name": "PBEsol", "program": "dft", "in_general": "The crystal is relaxed with density functional theory in a plane-wave PAW code, using PBEsol, a GGA functional, with spin. DFT starts from a learned potential's guess (PET-MAD or PET-OMat) where that lies near the starting structure, and from the starting structure too where the guess goes far. A few collinear magnetic orders are tried wherever a moment survives, and the relaxation keeps the starting symmetry unless such an order lowers it. All this is at 0 K, for perfectly ordered crystals, without zero-point energy, spin–orbit coupling, a Hubbard U or long-range dispersion forces."}, "values": {"volume_Å3_per_atom": 16.74, "density_g_per_cm3": 6.62, "formation_energy_eV_per_atom": -0.184, "band_gap_eV": 0.0, "magnetic_order": "antiferromagnetic", "net_spin_moment_μB_per_formula_unit": 0.0, "largest_atomic_spin_moment_μB": 1.01}, "structure": {"cell": {"a": 5.511}, "sites": [["Mn", "2a", 0, 0, 0], ["Ga", "8c", 0.25, 0.25, 0.25]], "relaxed_in": "PBEsol", "starting_structure": "a calculated one from the Materials Project", "before_relaxation": {"space_group": "Im-3m", "cell": {"a": 5.544}, "sites": [["Mn", "2a", 0, 0, 0], ["Ga", "8c", 0.25, 0.25, 0.25]]}}, "notes_on_the_results": {"notes": ["Relaxed MnGa₄: space group Im-3m, 5 atoms in the primitive cell, 16.74 Å³ per atom, 6.62 g/cm³", "Neighbours: Mn has 8 Ga at 2.39 Å [cube]. Ga has 2 Mn at 2.39 Å (180° apart) and 6 Ga at 2.76 Å.", "Formation energy: −0.184 eV per atom, from α-Mn (space group I-43m, taken as ferrimagnetic, unlike the real metal) and α-Ga (space group Cmce).", "Magnetism: antiferromagnetic, with no net moment. Spins are opposed in all of the Mn–Mn pairs at 4.77 Å and in none at 5.51 Å. The spins form alternating (100) layers, 2.8 Å apart. The moments within atomic spheres, whose radii are about 0.4 of each atom's shortest bond and so grow with it, are Mn ±1.01 μB.", "This is the lowest state found from eight collinear starts. On the structure relaxed from parallel spins, rougher runs with fewer k-points give the states these energies in meV per Mn, by the share of Mn–Mn pairs that are opposed: this order (all at 4.77 Å), −37; parallel (0.6 μB on Mn), 0; half at 4.77 Å (0.3 μB on Mn), +32; no moments, +34. With the full k-points, and relaxed only where that promised a gain, this state lies 31 meV per Mn below parallel spins. Relaxing this order promised next to no gain, so its structure is the one to which the parallel start relaxed.", "Band gap (PBEsol): none, so it is a metal. The density of states at the Fermi level, averaged over about 0.1 eV, is 0.30 per eV per atom."]}, "run_times": {"this_calculation": ["PBEsol single point, 12 runs: from 5 s (5 atoms, 8×8×8 k-mesh, light settings) to 24 s (10 atoms, 256 k-points, spin-polarised, light settings) on 4 vCPUs (Intel Xeon), summing to 2.2 min.", "PBEsol relaxation (5 atoms, 8×8×8 k-mesh, spin-polarised, 5 steps): 11 s on 4 vCPUs (Intel Xeon).", "PBEsol single point with band energies (10 atoms, 9×9×9 k-mesh, bands at 68 k-points, spin-polarised): 29 s on 4 vCPUs (Intel Xeon).", "Together these used 12 vCPU-minutes."]}}